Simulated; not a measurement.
{"formula": "Rb3Mn2SnF9", "space_group": "P-3m1", "property": "relaxed structure and formation energy", "method": {"name": "r²SCAN+U (U = 1.7 eV on Mn)", "program": "dft", "known_error": "On oxides and halides with a U in our tests, it missed measured formation enthalpies by 0.03 eV per atom and volumes by 1% on average. Its competing phases and elements may have used any of our builds. Put on one zero, their energies agreed within 0.13 meV per atom in nine of ten, but about one magnetic run in fifty ended in another state."}, "notes": ["A learned potential took the relaxation's first steps, and DFT finished it. No distortion of lower symmetry was looked for, except any that an order of spins or orbitals brings, so the crystal may be unstable against one.", "The values with spin–orbit coupling rest on a further run, with no atom moved and the spins started along c. All the others leave it out.", "The hull is built from a list of measured and predicted phases of these elements, in the same method. Most of those were relaxed by a learned potential and then loosely by DFT, which in a few left the potential's cell as it was.", "The energies of the metals with a U, and of O₂, F₂ and Cl₂, each have a shift that is fitted to measured formation enthalpies.", "In our tests on fluorides of Cr and Co, the method favoured the metal's higher valence by about 0.2 eV per metal atom, which bears on the energy above the hull.", "A label such as Rb1 counts that element's sites, in the structure's order.", "The formation energy is relative to bcc Rb, Mn's fitted energy, grey Sn and F₂'s fitted energy.", "Our list of phases has no other structure of this formula, so none was compared.", "In our tests on five chlorides and bromides, the gap in r²SCAN with a U was up to 1.5 eV too narrow. We have tested no fluoride, whose gap may be several eV too narrow.", "r²SCAN+U can choose the wrong magnetic order, or give one to a crystal that really has none."], "caution": "Some of these results are doubtful; see the notes after them.", "values": {"formation_energy_eV_per_atom": -2.873, "energy_above_hull_meV_per_atom": 61, "band_gap_eV": 3.74, "gap_is_direct": false, "least_direct_gap_eV": 4.09, "density_g_per_cm3": 4.3, "volume_Å3_per_atom": 16.87, "magnetic_order": "antiferromagnetic", "kind_of_order_is_decided_in_this_method": true, "net_moment_μB_per_formula_unit": 0.0, "formation_energy_with_spin_orbit_eV_per_atom": -2.87, "band_gap_with_spin_orbit_eV": 3.69, "dimensions_of_bonding": 3, "is_polar": false, "nearest_neighbours_Å": {"Mn–F": 2.1, "Sn–F": 2.34, "Rb–F": 3.06}, "neighbours": {"Rb1": "12 F (6 at 3.06 and 6 at 3.09 Å) [RbF₁₂ cuboctahedron]", "Rb2": "12 F (3 at 3.06, 6 at 3.09 and 3 at 3.23 Å) [RbF₁₂ cuboctahedron]", "Mn": "6 F (3 at 2.10 and 3 at 2.13 Å) [MnF₆ octahedron]", "Sn": "6 F at 2.34 Å [SnF₆ octahedron]", "F1": "2 Mn at 2.13 Å (180° apart) and 4 Rb (2 at 3.06 and 2 at 3.09 Å)", "F2": "1 Mn at 2.10 Å, 1 Sn at 2.34 Å (Mn–F–Sn 179°) and 4 Rb (1 at 3.06, 2 at 3.09 and 1 at 3.23 Å)"}, "shortest_distances_of_other_pairs_Å": {"Rb–Mn": 3.66, "Rb–Sn": 3.81}, "lowest_mixture_of_other_formulas": [{"formula": "RbMnF3", "space_group": "Pm-3m", "share_of_atoms": 0.667, "formation_energy_eV_per_atom": -3.043, "structure_is_from": "the Materials Project"}, {"formula": "RbSnF3", "space_group": "P2_1/c", "share_of_atoms": 0.333, "formation_energy_eV_per_atom": -2.716, "structure_is_from": "the Materials Project"}], "energy_above_that_mixture_meV_per_atom": 61}, "structure": {"cell": {"a": 6.176, "c": 7.66}, "sites": [["Rb", "1a", 0, 0, 0], ["Rb", "2d", "1/3", "2/3", 0.3249], ["Mn", "2d", "1/3", "2/3", 0.8473], ["Sn", "1b", 0, 0, 0.5], ["F", "3e", 0.5, 0, 0], ["F", "6i", 0.1749, 0.8251, 0.6844]], "relaxed_in": "r²SCAN+U (U = 1.7 eV on Mn)", "before_relaxation": {"source": "a calculated one from the Alexandria database", "space_group": "P-3m1", "cell": {"a": 6.273, "c": 7.765}, "sites": [["Rb", "1a", 0, 0, 0], ["Rb", "2d", "1/3", "2/3", 0.3249], ["Mn", "2d", "1/3", "2/3", 0.8463], ["Sn", "1b", 0, 0, 0.5], ["F", "3e", 0.5, 0, 0], ["F", "6i", 0.1747, 0.8253, 0.6835]]}}, "notes_on_the_results": {"notes": ["Through its 6 F, Mn shares corners with 3 Mn (Mn–F–Mn 180°) and 3 Sn. Through its 6 F, Sn shares corners with 6 Mn. That count leaves out Rb.", "In rougher runs, whose k-points may differ, another magnetic order lies only 0.8 meV per Mn above the one that is given, and has a gap in r²SCAN+U that is about 0.5 eV narrower.", "Occupations of the d shells' natural orbitals, out of 1 for each spin, with U = 1.7 eV on Mn: Mn, majority 1.00 × 3, 0.99 × 2 and minority 0.07 × 2, 0.03 × 3.", "The band gap is indirect, from K to A. The least direct gap lies at M."]}, "run_times": {"relaxation_and_ground_state": ["The learned potential PET-OMat, first guess at the structure, which DFT may not use (15 atoms): 8 s on 4 vCPUs (AMD EPYC).", "r²SCAN+U single point, 8 runs (spin-polarised): from 5 s (15 atoms, 36 k-points) to 16 s (15 atoms, 144 k-points) on 4 vCPUs (AMD EPYC), summing to 71 s.", "r²SCAN+U single point, 4 runs (30 atoms, spin-polarised, light settings): from 6 s to 10 s (both of those: 24 k-points) on 16 vCPUs, summing to 32 s.", "r²SCAN+U relaxation (15 atoms, 36 k-points, spin-polarised, 6 steps): 13 s on 16 vCPUs (Intel Xeon).", "r²SCAN+U single point with band energies, 2 runs (15 atoms, 144 k-points, spin-polarised): 9 s (bands at 13 k-points) and 26 s (bands at 39 k-points) on 16 vCPUs.", "r²SCAN+U single point with band energies (15 atoms, 36 k-points, bands at 9 k-points, spin-polarised): 10 s on 4 vCPUs (AMD EPYC).", "r²SCAN+U+SOC single point with band energies (15 atoms, 36 k-points, bands at 9 k-points): 16 s on 16 vCPUs (Intel Xeon).", "Together these used 32 vCPU-minutes."]}}